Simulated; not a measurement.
{"material": "amorphous SiO₂/largely crystalline HfO₂ with an oxide layer of 75% Ti and 25% W", "family": "dipole layers between amorphous silica and largely crystalline hafnia", "design": {"dopant": "W", "codopant": "Ti", "share": 75}, "added_cations_1e14_per_cm2": {"Ti": 5.44, "W": 1.81}, "method": "Learned potentials made this structure. NEP89 quenched the two films, and PET-MAD relaxed them, and then, with every mass set to 25 u, melted the middle of the stack at 5000 K, held it at 3200 K for 4.5 ps, cooled it to 1400 K in 9 ps and then to 100 K, and relaxed it. r²SCAN at 500 eV (PAW, Γ point, dipole correction) then relaxed it for up to 12 steps, towards 0.12 eV/Å. Atoms tagged 0 stayed where the potentials put them, and those tagged 2 moved as one body. The undoped stacks' and crystalline oxides' values were calculated beforehand in the DFT code, with the same PAW files. A threshold shift is the vacuum step of a blank, which is the same stack with a layer of HfO₂, less this stack's.", "check_against_measurements": "This method missed its check: for six elements, differences between mean shifts were 0.32 V off, where 0.25 was allowed and predicting no change gives 0.44. That supports a large change's direction, and not its size. The other quantities are unchecked. Measured with Ti alone, in other stacks: about +0.25 V for 1 nm of its oxide (Maeng et al., Applied Physics Letters 96, 082905, 2010). No measured shift was compared for W.", "limits": "There is no silicon channel, gate metal or fixed charge, and the layer was put at the interface by hand. The potentials have no explicit long-range electrostatics. PET-MAD's energies favour large dipoles more than r²SCAN's do, so it probably exaggerates differences between layers. The slab's free faces can set its gap. The melt's height is fixed by an assumed volume for each oxide, which the added thickness mostly repeats.", "note": "This is one small glass. Its step scatters from glass to glass by 0.6 to 1.2 V, depending on the layer, so only the mean of many is a prediction. A state's shares are as the DFT code divides it among the atoms, and another division would give other shares.", "zero_of_the_shifts": "The blank only adds HfO₂ to HfO₂, which should shift nothing, yet its vacuum step lies 0.26 ± 0.05 V from that of the stack with no layer, for an unknown cause. So the zero of these shifts is unsure by about that much, and those from the blank were mostly more negative than the measured ones. This layer's mean shift is negative from the blank and positive from the stack with no layer, so the calculation doesn't show which way it moves a threshold.", "threshold_shift_of_all_cells_V": {"mean": -0.244, "standard_error": 0.078, "cells": 125, "mean_from_the_stack_with_no_layer": 0.011}, "left_out_of_the_mean_because": "the gap was under 0.2 eV", "r2SCAN": {"vacuum_step_hafnia_less_silica_eV": -2.636, "slab_gap_eV": 0.039, "highest_filled_state_shares": {"O": 0.94, "Si": 0.05, "Hf": 0.0, "Ti": 0.0, "W": 0.0}, "lowest_empty_state_shares": {"O": 0.36, "Si": 0.01, "Hf": 0.06, "Ti": 0.03, "W": 0.54}, "threshold_shift_V": 1.582, "largest_force_left_eV_per_angstrom": 0.108, "dopants": {"Ti": {"effective_coordination_number": 4.41, "oxygen_bond_angstrom": 1.874, "share_of_its_oxygens_on_Si": 0.25, "share_of_its_oxygens_on_Hf": 0.65}, "W": {"effective_coordination_number": 4.65, "oxygen_bond_angstrom": 1.843, "share_of_its_oxygens_on_Si": 0.2, "share_of_its_oxygens_on_Hf": 0.8}}, "Si_O_Si_bridges": 43, "oxygens_on_one_Si": 10, "O_O_bonds": 0}, "structure_from_the_learned_potentials": {"cell_angstrom": [10.5, 10.5, 30.0], "elements": "O Si O O O Si Si Si Si O O Si O O Si O O Si O O O Si O O O O O Si Si Si O O O O O Si O Si O Si O O O Si Si O O O Si Si O O Si O Si O O O O O O Si O O Si O O O O O O Si Hf O O Hf O Hf O Hf O O Hf O Hf O O O O O Hf Hf Hf O O Hf O O O Hf O Hf O Hf O O O O Hf Hf Hf Hf O Hf O O O Hf O O O O O Hf O Hf O O O O Hf O O O O Hf O O O O O Hf O O O O O O Ti O O O O Ti Ti O O O W O O Ti O O O Ti W Ti O O", "tags": "00010110100001111010110111100011010001011100000110011110100001100101011122221121112222111111222122112222111122111222211221212211111221112122221111111111111111111111111111", "positions_angstrom": [[9.705, 2.914, 5.58], [5.353, 4.503, 6.991], [2.316, 9.972, 6.105], [6.374, 4.729, 11.103], [0.91, 6.389, 7.921], [0.424, 5.012, 13.655], [4.615, 1.821, 11.938], [0.956, 6.766, 6.322], [1.291, 8.468, 11.195], [6.154, 0.969, 8.187], [7.594, 1.298, 6.018], [10.492, 2.656, 8.731], [0.578, 3.699, 7.635], [5.547, 9.642, 9.872], [5.297, 4.846, 12.301], [1.403, 7.573, 9.91], [1.77, 9.95, 10.697], [9.18, 1.547, 6.357], [5.902, 0.989, 12.47], [6.654, 5.392, 6.612], [10.196, 1.832, 12.967], [2.821, 0.699, 14.061], [1.204, 1.643, 9.109], [7.828, 0.938, 14.322], [0.206, 6.578, 14.209], [4.739, 3.344, 12.469], [9.84, 4.405, 12.611], [7.882, 5.614, 7.617], [3.874, 9.891, 6.642], [2.011, 6.292, 9.107], [10.271, 8.608, 11.776], [5.977, 6.823, 9.645], [5.508, 2.968, 6.474], [2.078, 7.468, 12.289], [10.183, 0.298, 6.008], [0.75, 9.684, 6.571], [4.953, 0.424, 5.939], [6.359, 8.292, 10.286], [9.308, 1.839, 7.956], [2.528, 5.89, 11.813], [9.809, 0.06, 10.137], [4.106, 5.83, 11.799], [0.666, 5.363, 5.499], [6.073, 1.426, 6.621], [3.725, 6.947, 6.804], [9.153, 5.271, 6.773], [5.13, 4.514, 8.612], [2.104, 5.259, 10.344], [9.58, 2.928, 11.888], [10.303, 4.247, 6.314], [4.221, 5.457, 6.347], [10.008, 3.076, 10.296], [0.825, 0.113, 9.518], [8.256, 10.268, 12.217], [6.311, 5.196, 9.563], [3.804, 10.355, 8.206], [7.996, 2.47, 11.987], [2.442, 7.147, 5.868], [4.506, 8.368, 6.567], [0.769, 9.697, 8.204], [0.193, 8.203, 6.105], [9.052, 9.473, 11.066], [5.998, 8.932, 14.526], [7.91, 7.113, 8.268], [4.909, 0.551, 9.156], [4.036, 0.68, 15.112], [7.689, 4.542, 8.839], [4.501, 1.603, 10.314], [3.37, 6.848, 8.4], [3.265, 1.29, 12.635], [7.964, 8.581, 10.323], [7.489, 1.098, 12.695], [0.944, 6.59, 24.063], [0.936, 2.587, 22.495], [0.944, 5.113, 22.679], [4.442, 1.336, 24.075], [5.15, 1.327, 19.019], [10.004, 0.95, 14.81], [2.694, 5.439, 24.495], [0.824, 3.71, 20.097], [10.083, 7.381, 16.966], [6.083, 3.635, 20.788], [6.192, 3.999, 22.969], [6.194, 0.187, 24.501], [0.94, 1.332, 24.075], [7.94, 10.366, 22.681], [3.205, 6.793, 19.61], [6.459, 6.359, 20.503], [6.355, 9.109, 20.773], [3.055, 4.083, 15.994], [4.24, 2.644, 20.392], [1.819, 0.006, 19.224], [7.943, 6.588, 24.066], [4.439, 7.836, 22.488], [0.942, 10.368, 22.674], [7.685, 4.448, 19.923], [2.691, 2.629, 24.449], [7.937, 2.589, 22.489], [0.96, 4.118, 17.721], [8.052, 7.778, 20.329], [6.195, 7.879, 24.443], [7.942, 1.337, 24.073], [4.443, 10.364, 22.686], [2.692, 3.997, 22.973], [9.518, 4.032, 20.898], [3.906, 3.903, 18.709], [2.479, 9.157, 20.788], [5.254, 2.954, 16.472], [6.192, 9.25, 22.971], [9.691, 9.253, 22.959], [3.273, 7.937, 17.748], [1.24, 7.479, 20.355], [3.211, 10.04, 17.808], [4.443, 6.583, 24.07], [2.686, 7.882, 24.44], [9.685, 2.633, 24.451], [7.938, 7.838, 22.48], [6.443, 10.282, 18.989], [2.658, 3.921, 20.886], [9.693, 5.444, 24.493], [4.442, 5.112, 22.68], [8.047, 8.918, 18.635], [9.693, 7.884, 24.43], [4.852, 7.486, 20.448], [4.439, 2.585, 22.49], [2.691, 9.25, 22.965], [5.042, 8.489, 18.72], [8.092, 7.197, 13.692], [9.886, 8.441, 20.706], [6.405, 4.743, 18.197], [9.813, 5.446, 17.771], [9.694, 0.189, 24.491], [6.192, 5.437, 24.494], [4.349, 6.222, 16.993], [1.463, 8.381, 18.6], [4.323, 1.146, 16.994], [2.688, 0.187, 24.494], [8.723, 5.458, 16.034], [7.942, 5.116, 22.678], [0.944, 7.838, 22.477], [6.189, 2.63, 24.444], [9.69, 4.001, 22.974], [7.959, 1.1, 19.052], [0.611, 5.715, 19.552], [2.836, 1.295, 20.282], [6.027, 10.427, 16.958], [2.427, 1.899, 17.35], [0.389, 1.9, 19.342], [6.344, 7.422, 13.467], [5.968, 8.029, 11.869], [8.58, 6.188, 19.19], [8.044, 8.459, 15.994], [2.238, 9.719, 13.728], [9.436, 1.623, 18.16], [7.078, 9.972, 15.503], [1.617, 1.573, 14.815], [8.709, 0.249, 16.519], [2.395, 7.928, 15.859], [4.862, 4.51, 17.364], [0.56, 4.11, 14.982], [0.009, 9.445, 15.088], [9.405, 9.129, 17.315], [5.816, 5.62, 13.623], [10.454, 10.369, 18.204], [10.254, 2.14, 16.42], [1.39, 8.318, 14.5], [1.591, 3.147, 16.266], [9.05, 6.988, 15.241], [8.917, 3.648, 18.424], [1.879, 4.974, 12.952]]}, "structure_after_r2SCAN": {"cell_angstrom": [10.5, 10.5, 30.0], "elements": "O Si O O O Si Si Si Si O O Si O O Si O O Si O O O Si O O O O O Si Si Si O O O O O Si O Si O Si O O O Si Si O O O Si Si O O Si O Si O O O O O O Si O O Si O O O O O O Si Hf O O Hf O Hf O Hf O O Hf O Hf O O O O O Hf Hf Hf O O Hf O O O Hf O Hf O Hf O O O O Hf Hf Hf Hf O Hf O O O Hf O O O O O Hf O Hf O O O O Hf O O O O Hf O O O O O Hf O O O O O O Ti O O O O Ti Ti O O O W O O Ti O O O Ti W Ti O O", "tags": "00010110100001111010110111100011010001011100000110011110100001100101011122221121112222111111222122112222111122111222211221212211111221112122221111111111111111111111111111", "positions_angstrom": [[9.705, 2.914, 5.58], [5.353, 4.503, 6.991], [2.316, 9.972, 6.105], [6.341, 4.761, 11.085], [0.91, 6.389, 7.921], [0.393, 4.934, 13.611], [4.573, 1.834, 11.886], [0.956, 6.766, 6.322], [1.269, 8.473, 11.194], [6.154, 0.969, 8.187], [7.594, 1.298, 6.018], [10.492, 2.656, 8.731], [0.578, 3.699, 7.635], [5.549, 9.66, 9.882], [5.257, 4.842, 12.266], [1.425, 7.565, 9.93], [1.751, 9.95, 10.694], [9.18, 1.547, 6.357], [5.848, 1.0, 12.444], [6.654, 5.392, 6.612], [10.163, 1.772, 12.887], [2.766, 0.612, 13.92], [1.204, 1.643, 9.109], [7.794, 0.906, 14.246], [0.147, 6.502, 14.107], [4.674, 3.349, 12.424], [9.78, 4.346, 12.603], [7.882, 5.614, 7.617], [3.874, 9.891, 6.642], [2.011, 6.292, 9.107], [10.242, 8.612, 11.757], [5.875, 6.825, 9.648], [5.508, 2.968, 6.474], [2.0, 7.426, 12.308], [10.183, 0.298, 6.008], [0.75, 9.684, 6.571], [4.953, 0.424, 5.939], [6.353, 8.277, 10.208], [9.308, 1.839, 7.956], [2.481, 5.857, 11.796], [9.798, 0.072, 10.124], [4.057, 5.854, 11.84], [0.666, 5.363, 5.499], [6.073, 1.426, 6.621], [3.725, 6.947, 6.804], [9.153, 5.271, 6.773], [5.13, 4.514, 8.612], [2.088, 5.233, 10.325], [9.542, 2.892, 11.84], [10.303, 4.247, 6.314], [4.221, 5.457, 6.347], [10.0, 3.078, 10.279], [0.817, 0.116, 9.506], [8.207, 10.258, 12.159], [6.313, 5.229, 9.532], [3.804, 10.355, 8.206], [7.956, 2.453, 11.93], [2.442, 7.147, 5.868], [4.506, 8.368, 6.567], [0.769, 9.697, 8.204], [0.193, 8.203, 6.105], [9.03, 9.469, 11.017], [5.946, 8.865, 14.447], [7.91, 7.113, 8.268], [4.909, 0.551, 9.156], [3.968, 0.53, 14.976], [7.689, 4.542, 8.839], [4.481, 1.629, 10.274], [3.37, 6.848, 8.4], [3.213, 1.284, 12.543], [7.95, 8.575, 10.289], [7.438, 1.086, 12.625], [0.987, 6.462, 23.827], [0.979, 2.46, 22.258], [0.987, 4.985, 22.443], [4.485, 1.208, 23.839], [5.177, 1.173, 18.85], [9.952, 0.828, 14.685], [2.737, 5.311, 24.259], [0.88, 3.588, 19.85], [10.082, 7.215, 16.791], [6.115, 3.51, 20.564], [6.234, 3.871, 22.733], [6.237, 0.06, 24.265], [0.983, 1.205, 23.838], [7.983, 10.238, 22.444], [3.232, 6.674, 19.395], [6.501, 6.211, 20.291], [6.38, 8.957, 20.558], [3.067, 3.859, 15.801], [4.275, 2.518, 20.166], [1.852, -0.078, 18.982], [7.985, 6.461, 23.829], [4.482, 7.708, 22.251], [0.985, 10.24, 22.437], [7.729, 4.308, 19.708], [2.734, 2.502, 24.213], [7.98, 2.461, 22.253], [0.983, 3.925, 17.626], [8.095, 7.631, 20.09], [6.238, 7.751, 24.206], [7.984, 1.209, 23.837], [4.486, 10.236, 22.45], [2.735, 3.869, 22.737], [9.568, 3.914, 20.661], [3.969, 3.741, 18.467], [2.514, 9.043, 20.555], [5.31, 2.799, 16.248], [6.235, 9.123, 22.734], [9.734, 9.126, 22.723], [3.308, 7.807, 17.533], [1.269, 7.365, 20.108], [3.281, 9.889, 17.622], [4.486, 6.456, 23.834], [2.729, 7.754, 24.204], [9.727, 2.505, 24.215], [7.981, 7.711, 22.244], [6.466, 10.131, 18.795], [2.71, 3.819, 20.653], [9.736, 5.316, 24.257], [4.484, 4.985, 22.444], [8.084, 8.784, 18.435], [9.735, 7.756, 24.194], [4.898, 7.335, 20.214], [4.482, 2.457, 22.254], [2.734, 9.122, 22.729], [5.103, 8.309, 18.481], [8.064, 7.156, 13.529], [9.914, 8.314, 20.48], [6.436, 4.623, 17.972], [9.834, 5.268, 17.533], [9.736, 0.061, 24.255], [6.235, 5.309, 24.257], [4.33, 6.062, 16.769], [1.479, 8.269, 18.361], [4.325, 1.042, 16.826], [2.73, 0.059, 24.258], [8.635, 5.346, 15.866], [7.984, 4.988, 22.442], [0.987, 7.71, 22.24], [6.232, 2.502, 24.208], [9.733, 3.873, 22.738], [7.972, 0.944, 18.908], [0.643, 5.607, 19.33], [2.839, 1.201, 20.075], [6.022, 10.334, 16.793], [2.4, 1.702, 17.259], [0.36, 1.745, 19.202], [6.3, 7.365, 13.381], [5.96, 8.017, 11.815], [8.632, 6.028, 18.976], [8.03, 8.356, 15.851], [2.111, 9.678, 13.555], [9.432, 1.484, 18.0], [7.07, 9.889, 15.358], [1.573, 1.481, 14.695], [8.696, 0.133, 16.384], [2.418, 7.819, 15.641], [4.914, 4.366, 17.117], [0.52, 4.089, 14.978], [-0.024, 9.316, 15.026], [9.465, 8.986, 17.109], [5.796, 5.564, 13.611], [10.483, 10.254, 17.979], [10.228, 2.022, 16.263], [1.348, 8.211, 14.339], [1.594, 2.964, 16.121], [8.975, 6.874, 15.08], [8.901, 3.495, 18.197], [1.842, 4.9, 12.908]]}, "run_times": ["melt and quench of 2 cells with the learned potential PET-MAD, 64 runs (170 atoms): 3,708 to 6,446 s each on 4 vCPUs (AMD EPYC).", "r²SCAN relaxation, 128 runs (170 atoms): 111 to 1,023 s each on 16 vCPUs (AMD EPYC, Intel Xeon).", "HSE06 single point, 4 runs (170 atoms): 633 to 946 s each on 16 vCPUs (AMD EPYC, Intel Xeon)."]}